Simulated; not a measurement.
{"material": "Ti₃Ir on Si(110)", "family": "metallic compounds on silicon and germanium", "design": {"semiconductor": "Si", "face": "(110)", "contact": "Ti3Ir"}, "name": "Ti₃Ir on Si(110)", "semiconductor": "Si", "semiconductor_face": "(110)", "contact": "Ti3Ir", "contact_structure": "relaxed from COD 1537950", "contact_space_group": "Pm-3n", "spin": "none, so any magnetic order is left out", "terminating_element": null, "segregated_element": null, "method": "Periodic cells of alternating semiconductor and contact, each with two interfaces and its own orientation of the contact, which takes the strain. The learned potential PET-MAD chose each cell's endings and arrangement. Our DFT code then relaxed all but the semiconductor's middle in r²SCAN (PAW, 480 eV). A barrier joins r²SCAN's Fermi level to the bulk's HSE06 band edges through the electrostatic potential in that middle, with spin–orbit coupling in the valence edge. It and the interface energy are means of the cell's two interfaces. The interface energy is against the bulk semiconductor and the strained contact, whose strain energy is the learned potential's, at the chemical potentials given, which are in the middle of any range that is left free, and against the pure element for any added atoms. That with no reservoir has each cell at the potentials that favour it least, of those that the two crystals allow. A relaxation has settled once its forces are under 0.12 eV/Å and the next step promises under 0.03 eV, or once they are under 0.35 eV/Å and two steps have gained under 0.03 eV.", "check_against_measurements": {"summary": "This method failed its comparison with measurements on such contacts. Against published barriers of 12 compound contacts on Si and Ge, half of them sputtered nitrides and most with one reading, it was 0.30 eV off (root mean square). The difference between two contacts was 0.36 eV off, which is worse than the 0.26 eV of predicting none, and had the right sign in only 7 of 18 pairs that differ by 0.2 eV or more. Three of the nitrides, including the worst miss, had an amorphous layer at the interface, which the calculation lacks, but it fails without them too. SiGe and interface energies are unchecked. So these values are this method's, and aren't known to be a real contact's.", "properties": {}}, "notes": ["every interface is clean and at 0 K; the search lets the outer 3 to 4 Å of each crystal mix, which for a reactive metal can take up most or all of the contact, as that may be only 11 Å thick", "the search is short and can miss the lowest arrangement, and the barriers have no image lowering or band bending", "the k-mesh is shifted to leave out the zone's centre, so states at a band's very edge aren't sampled; a negative barrier means that the Fermi level lies in the band, and its size is rough", "VASP supplied the band edges' small steps from the k-mesh to the true extrema, and the spin–orbit shift"], "caution": "Some of these results are doubtful; see the notes after them.", "electron_barrier_eV": 0.32, "hole_barrier_eV": 0.8, "hse06_band_gap_eV": 1.12, "interface_energy_J_per_m2": -0.28, "interface_energy_with_no_reservoir_J_per_m2": -0.12, "values_are": "means over the cells", "cells_without_a_result": 0, "barrier_standard_error_eV": 0.14, "barrier_standard_error_is": "from the 0.14 eV by which such a contact's cells usually scatter", "chemical_potentials_against_the_elements_eV": {"Si": 0.0, "Ti": -0.41, "Ir": -1.24}, "cells": [{"contact_face": "(110)", "contact_strains_percent": [-5.7, -5.7], "area_angstrom2": 62.8, "formula": "Ir16Si77Ti45", "electron_barrier_eV": 0.32, "hole_barrier_eV": 0.8, "interface_energy_J_per_m2": -0.28, "k_mesh": [4, 4, 1], "largest_force_eV_per_angstrom": 0.068, "relaxation_settled": true, "thickest_mixed_layer_angstrom": 2.4, "contact_atoms": 61, "contact_atoms_over_3.6_angstrom_from_the_semiconductors": 32, "structure_from_the_learned_potential": {"lattice_angstrom": [[3.846, 5.44, 0.0], [-7.693, 5.44, 0.0], [1.694, -1.603, 37.727]], "species": ["Ti", "Ti", "Ti", "Ti", "Ti", "Ti", "Ti", "Ti", "Ir", "Ir", "Ir", "Ir", "Si", "Si", "Ti", "Si", "Si", "Ti", "Si", "Ti", "Si", "Ti", "Si", "Si", "Si", "Si", "Si", "Si", "Si", "Si", "Si", "Si", "Si", "Si", "Si", "Si", "Si", "Si", "Si", "Si", "Si", "Si", "Si", "Si", "Si", "Si", "Si", "Si", "Si", "Si", "Si", "Si", "Si", "Si", "Si", "Si", "Si", "Si", "Si", "Si", "Si", "Si", "Si", "Si", "Si", "Si", "Si", "Si", "Si", "Si", "Si", "Si", "Si", "Si", "Si", "Si", "Si", "Si", "Si", "Si", "Si", "Si", "Si", "Si", "Si", "Si", "Si", "Si", "Si", "Si", "Ti", "Si", "Ti", "Si", "Ti", "Si", "Ti", "Ti", "Ir", "Ir", "Ir", "Ir", "Ti", "Ti", "Ti", "Ti", "Ti", "Ti", "Ti", "Ti", "Ti", "Ti", "Ti", "Ti", "Ir", "Ir", "Ir", "Ir", "Ti", "Ti", "Ti", "Ti", "Ti", "Ti", "Ti", "Ti", "Ti", "Ti", "Ti", "Ti", "Ir", "Ir", "Ir", "Ir", "Ti", "Ti", "Ti", "Ti"], "cartesian_positions_angstrom": [[-3.504, 2.978, -15.048], [-1.586, 1.612, -15.028], [-7.402, 5.683, -15.014], [-5.484, 4.334, -15.004], [-3.09, 5.721, -14.262], [-0.113, 5.736, -14.149], [0.804, 2.972, -14.126], [-3.996, 8.425, -14.046], [-5.464, 6.407, -13.291], [-1.535, 3.623, -13.284], [-1.567, 7.752, -13.122], [2.194, 5.05, -13.12], [-3.045, 10.146, -12.472], [1.047, 7.246, -12.46], [-4.041, 4.275, -12.277], [-1.727, 5.643, -12.099], [-5.515, 8.353, -11.786], [-0.192, 1.609, -11.775], [0.273, 4.287, -11.692], [-3.64, 6.794, -11.252], [-1.989, 8.623, -10.809], [-1.913, 4.138, -10.154], [-7.502, 5.341, -9.868], [-4.473, 4.866, -9.794], [-1.82, 1.413, -9.781], [-5.765, 6.978, -9.722], [0.146, 5.525, -9.514], [-1.912, 6.692, -9.338], [-3.814, 9.569, -7.778], [-1.88, 2.683, -7.752], [-5.725, 8.182, -7.718], [-3.85, 4.017, -7.695], [0.039, 4.076, -7.675], [-1.94, 8.133, -7.535], [-1.939, 6.762, -5.69], [-5.754, 6.812, -5.793], [-1.916, 1.359, -5.783], [-3.85, 5.427, -5.787], [0.014, 0.011, -5.809], [-0.004, 5.449, -5.758], [-3.846, 4.08, -3.846], [-3.846, 9.519, -3.846], [0.0, 4.08, -3.846], [-1.923, 8.159, -3.846], [1.923, 2.72, -3.846], [-1.923, 2.72, -3.846], [-1.923, 6.8, -1.923], [-5.77, 6.8, -1.923], [-1.923, 1.36, -1.923], [-3.846, 5.44, -1.923], [0.0, 0.0, -1.923], [0.0, 5.44, -1.923], [-3.846, 4.08, 0.0], [-3.846, 9.519, 0.0], [0.0, 4.08, 0.0], [-1.923, 8.159, 0.0], [1.923, 2.72, 0.0], [-1.923, 2.72, 0.0], [-1.923, 6.8, 1.923], [-5.77, 6.8, 1.923], [-1.923, 1.36, 1.923], [-3.846, 5.44, 1.923], [0.0, 0.0, 1.923], [0.0, 5.44, 1.923], [-3.846, 4.08, 3.846], [-3.846, 9.519, 3.846], [0.0, 4.08, 3.846], [-1.923, 8.159, 3.846], [1.923, 2.72, 3.846], [-1.923, 2.72, 3.846], [-1.933, 6.766, 5.709], [-5.762, 6.803, 5.788], [-1.929, 1.363, 5.776], [-3.857, 5.418, 5.783], [-0.002, 0.011, 5.79], [0.003, 5.426, 5.789], [-1.945, 8.198, 7.544], [0.009, 4.025, 7.706], [-5.762, 8.155, 7.725], [-1.942, 2.7, 7.723], [-3.863, 4.071, 7.731], [-3.863, 9.549, 7.741], [-1.976, 6.625, 9.212], [1.962, 6.695, 9.608], [0.013, 5.346, 9.645], [-5.783, 6.879, 9.7], [-3.955, 5.336, 9.737], [-3.751, 10.761, 9.787], [-2.143, 3.172, 10.952], [-1.736, 8.093, 11.015], [-1.893, 5.543, 11.427], [-5.68, 8.162, 11.798], [-0.274, 1.375, 11.846], [0.071, 4.093, 11.924], [0.536, 6.764, 12.135], [-3.752, 6.899, 12.162], [-4.208, 4.247, 12.215], [-3.405, 9.625, 12.221], [2.005, 4.774, 13.322], [-1.81, 3.378, 13.358], [-5.732, 6.144, 13.378], [-1.795, 7.523, 13.432], [-0.399, 5.415, 14.209], [0.559, 2.706, 14.226], [-3.241, 5.47, 14.309], [-4.264, 8.198, 14.35], [-1.842, 1.321, 15.085], [-3.731, 2.725, 15.082], [-7.618, 5.458, 15.126], [-5.684, 4.134, 15.129], [-1.332, 4.103, 16.136], [-5.191, 6.838, 16.171], [1.504, 4.075, 16.162], [-2.309, 6.801, 16.156], [0.076, 2.048, 17.039], [-3.752, 4.764, 17.046], [0.097, 6.135, 17.036], [-3.753, 8.864, 17.057], [-2.337, 2.706, 17.957], [-6.172, 5.433, 17.969], [2.51, 5.477, 17.975], [-1.335, 8.196, 17.963], [-5.679, 8.178, 18.929], [-1.836, 5.448, 18.926], [0.086, 4.092, 18.924], [-3.755, 6.814, 18.931], [0.58, 6.828, 19.889], [-3.262, 9.555, 19.882], [-0.408, 1.351, 19.878], [-4.257, 4.06, 19.882], [2.016, 4.777, 20.797], [-1.834, 7.498, 20.809], [-1.843, 3.41, 20.786], [-5.676, 6.129, 20.802], [-0.404, 5.454, 21.729], [-4.238, 8.165, 21.715], [0.592, 2.744, 21.679], [-3.276, 5.488, 21.695]]}, "structure_relaxed_in_r2scan": {"lattice_angstrom": [[3.846, 5.44, 0.0], [-7.693, 5.44, 0.0], [1.679, -1.666, 37.787]], "species": ["Ti", "Ti", "Ti", "Ti", "Ti", "Ti", "Ti", "Ti", "Ir", "Ir", "Ir", "Ir", "Si", "Si", "Ti", "Si", "Si", "Ti", "Si", "Ti", "Si", "Ti", "Si", "Si", "Si", "Si", "Si", "Si", "Si", "Si", "Si", "Si", "Si", "Si", "Si", "Si", "Si", "Si", "Si", "Si", "Si", "Si", "Si", "Si", "Si", "Si", "Si", "Si", "Si", "Si", "Si", "Si", "Si", "Si", "Si", "Si", "Si", "Si", "Si", "Si", "Si", "Si", "Si", "Si", "Si", "Si", "Si", "Si", "Si", "Si", "Si", "Si", "Si", "Si", "Si", "Si", "Si", "Si", "Si", "Si", "Si", "Si", "Si", "Si", "Si", "Si", "Si", "Si", "Si", "Si", "Ti", "Si", "Ti", "Si", "Ti", "Si", "Ti", "Ti", "Ir", "Ir", "Ir", "Ir", "Ti", "Ti", "Ti", "Ti", "Ti", "Ti", "Ti", "Ti", "Ti", "Ti", "Ti", "Ti", "Ir", "Ir", "Ir", "Ir", "Ti", "Ti", "Ti", "Ti", "Ti", "Ti", "Ti", "Ti", "Ti", "Ti", "Ti", "Ti", "Ir", "Ir", "Ir", "Ir", "Ti", "Ti", "Ti", "Ti"], "cartesian_positions_angstrom": [[-3.475, 3.007, -15.068], [-1.58, 1.667, -15.054], [-7.4, 5.757, -15.116], [-5.446, 4.376, -15.066], [-3.101, 5.734, -14.237], [-0.104, 5.833, -14.091], [0.817, 3.03, -14.115], [-3.974, 8.508, -14.09], [-5.388, 6.513, -13.352], [-1.493, 3.697, -13.256], [-1.666, 7.838, -13.14], [2.235, 5.104, -13.095], [-2.967, 10.278, -12.612], [1.166, 7.311, -12.417], [-4.032, 4.242, -12.258], [-1.719, 5.724, -12.073], [-5.476, 8.414, -11.796], [-0.093, 1.638, -11.676], [0.293, 4.302, -11.708], [-3.7, 6.782, -11.269], [-2.124, 8.704, -10.787], [-1.911, 4.112, -10.195], [-7.414, 5.192, -9.888], [-4.487, 4.867, -9.787], [-1.84, 1.397, -9.803], [-5.785, 6.948, -9.71], [0.124, 5.503, -9.512], [-1.947, 6.682, -9.388], [-3.833, 9.537, -7.751], [-1.904, 2.656, -7.76], [-5.744, 8.145, -7.703], [-3.869, 4.002, -7.689], [0.032, 4.053, -7.677], [-1.949, 8.099, -7.558], [-1.942, 6.753, -5.69], [-5.762, 6.794, -5.776], [-1.927, 1.356, -5.781], [-3.855, 5.415, -5.788], [-0.0, 0.0, -5.802], [-0.009, 5.429, -5.766], [-3.846, 4.08, -3.846], [-3.846, 9.519, -3.846], [0.0, 4.08, -3.846], [-1.923, 8.159, -3.846], [1.923, 2.72, -3.846], [-1.923, 2.72, -3.846], [-1.923, 6.8, -1.923], [-5.77, 6.8, -1.923], [-1.923, 1.36, -1.923], [-3.846, 5.44, -1.923], [0.0, 0.0, -1.923], [0.0, 5.44, -1.923], [-3.846, 4.08, 0.0], [-3.846, 9.519, 0.0], [0.0, 4.08, 0.0], [-1.923, 8.159, 0.0], [1.923, 2.72, 0.0], [-1.923, 2.72, 0.0], [-1.923, 6.8, 1.923], [-5.77, 6.8, 1.923], [-1.923, 1.36, 1.923], [-3.846, 5.44, 1.923], [0.0, 0.0, 1.923], [0.0, 5.44, 1.923], [-3.846, 4.08, 3.846], [-3.846, 9.519, 3.846], [0.0, 4.08, 3.846], [-1.923, 8.159, 3.846], [1.923, 2.72, 3.846], [-1.923, 2.72, 3.846], [-1.935, 6.764, 5.702], [-5.76, 6.802, 5.782], [-1.929, 1.362, 5.769], [-3.856, 5.414, 5.782], [-0.004, 0.013, 5.782], [-0.0, 5.425, 5.79], [-1.951, 8.209, 7.521], [0.014, 4.028, 7.705], [-5.765, 8.141, 7.728], [-1.935, 2.695, 7.714], [-3.859, 4.069, 7.726], [-3.878, 9.553, 7.725], [-2.018, 6.643, 9.194], [1.95, 6.684, 9.588], [-0.024, 5.368, 9.632], [-5.798, 6.879, 9.716], [-3.966, 5.324, 9.734], [-3.739, 10.732, 9.786], [-2.118, 3.175, 10.92], [-1.756, 8.125, 10.987], [-1.877, 5.552, 11.424], [-5.674, 8.159, 11.855], [-0.282, 1.401, 11.811], [0.081, 4.093, 11.923], [0.522, 6.787, 12.123], [-3.726, 6.93, 12.17], [-4.212, 4.273, 12.193], [-3.361, 9.694, 12.276], [2.02, 4.785, 13.296], [-1.82, 3.368, 13.349], [-5.698, 6.149, 13.375], [-1.755, 7.545, 13.415], [-0.413, 5.423, 14.193], [0.564, 2.707, 14.216], [-3.19, 5.444, 14.289], [-4.227, 8.213, 14.379], [-1.849, 1.3, 15.102], [-3.714, 2.727, 15.086], [-7.614, 5.452, 15.203], [-5.658, 4.156, 15.165], [-1.311, 4.087, 16.136], [-5.178, 6.845, 16.166], [1.487, 4.064, 16.155], [-2.293, 6.788, 16.152], [0.084, 2.04, 17.069], [-3.735, 4.757, 17.057], [0.1, 6.126, 17.051], [-3.745, 8.866, 17.094], [-2.336, 2.676, 17.964], [-6.166, 5.428, 17.977], [2.52, 5.47, 17.982], [-1.319, 8.201, 17.972], [-5.669, 8.18, 18.968], [-1.83, 5.437, 18.941], [0.077, 4.079, 18.937], [-3.726, 6.82, 18.948], [0.595, 6.826, 19.926], [-3.245, 9.57, 19.937], [-0.414, 1.33, 19.94], [-4.254, 4.047, 19.904], [2.013, 4.759, 20.844], [-1.837, 7.486, 20.846], [-1.836, 3.387, 20.825], [-5.668, 6.134, 20.823], [-0.41, 5.411, 21.743], [-4.266, 8.15, 21.761], [0.611, 2.74, 21.791], [-3.26, 5.484, 21.743]]}}], "notes_on_the_results": {"notes": ["in its cell the two crystals have mixed, so the interface isn't abrupt: the barrier there is that of the mixed layer found, and not of the contact's own crystal and face, and the interface energy includes the heat of that reaction, as far as this thin cell and short search let it go", "the search could add or remove atoms at the chemical potentials given, as if from a reservoir, and the interface energy includes what that gained; had the two crystals been their only source, with pure elements left over, the same cells would give −0.12 J/m², or less if those elements reacted in turn"]}, "run_times": ["structure search with the learned potential PET-MAD, 2 runs (138 atoms): 677 to 1,008 s each on 16 vCPUs (AMD EPYC).", "r²SCAN relaxation in our DFT code (138 atoms): 204 s on 16 vCPUs (AMD EPYC).", "r²SCAN single point in our DFT code (138 atoms): 802 s on 16 vCPUs (AMD EPYC)."]}